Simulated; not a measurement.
{"formula": "PuPt", "space_group": "Cmcm", "property": "surface energy and work function", "of": {"face": "(1 1 0)", "termination": "Pu, with Pt at 1.00 Å beneath it as cut"}, "method": {"name": "r²SCAN on a slab", "program": "dft", "known_error": "In our r²SCAN tests on four faces of Fe and Ni, work functions were 0.25 to 1.0 eV too low, and Fe's mean surface energy matched measurement; other magnets' are untested."}, "notes": ["The slab was started in the crystal's magnetic order, and no other was tried at the face.", "Its f electrons can settle in other orbitals than the crystal's, which isn't checked directly. In our tests that moved a metal's surface energy by about 0.1 J/m², and made an oxide's far too high.", "The surface stress is rough: in our test on one face of a metal, it went from 0.8 to 1.9 N/m with the mesh and the thickness.", "The moments are sizes, for each element's outermost atoms, however deep those lie. Each is within a sphere whose radius is about 0.4 of its atom's shortest bond, so a change in that bond at the face changes the value by that alone.", "The cut breaks 23.7 Pu–Pt (2.98 to 3.14 Å) bonds per nm², for the two new faces together.", "The slab is bare and stoichiometric. A learned potential (PET-OMat) chose its cut and starting positions, from which r²SCAN relaxed it. A reconstruction may have been missed, and no other thickness was tried.", "The values leave out spin–orbit coupling.", "The remaining notes are on the crystal's structure and ground state.", "A partly filled 5f shell has several states in r²SCAN, and a calculation can end in one that is up to 0.1 eV per atom above the lowest, with another gap and another ranking of the magnetic orders. In our tests, r²SCAN's volumes for metals with moments on plutonium ran from 6% too small to 10% too large.", "The ground state's moments on plutonium are the spins alone, without the orbital moments that spin–orbit coupling brings. The real moments on plutonium, and their order, may be quite different, and in many such metals they vanish.", "DFT can miss strong correlation in the 5f bands of plutonium, so the real states at the Fermi level may be quite different.", "r²SCAN can give a metal moments that are too large, or that the real one lacks, and can choose the wrong order."], "caution": "The crystal's structure or ground state is in some doubt; see the notes after the results.", "values": {"surface_energy_J_per_m2": 1.3, "work_function_eV": 2.41, "tensile_surface_stress_averaged_over_directions_N_per_m": 1.5, "outer_atoms_move_out_from_slab_middle_A": {"Pu": -0.14}, "moment_within_spheres_of_topmost_atoms_μB": {"Pu": 5.05}, "their_moment_within_spheres_in_the_crystal_μB": {"Pu": 4.89}}, "structure": {"cell": {"a": 3.883, "b": 10.869, "c": 4.392}, "sites": [["Pu", "4c", 0, 0.1375, 0.25], ["Pt", "4c", 0, 0.4102, 0.25]], "relaxed_in": "r²SCAN", "starting_structure": "a calculated one from the Materials Project", "slab": {"atoms": 24, "thickness_A": 11.0, "surface_cell": {"a": 4.39, "b": 11.54, "gamma": 90.0}}}, "ground_state": {"method": "r²SCAN", "program": "dft", "energy_above_hull_meV_per_atom": 0, "magnetic_order": "antiferromagnetic", "kind_of_order_is_decided_in_this_method": false}, "notes_on_the_results": {"notes": ["Another cut of this face gives 1.26 J/m².", "The remaining notes are on the crystal's structure and ground state.", "The magnetic order is undecided, since the lowest states are too close to rank with confidence.", "Spin–orbit coupling takes the ground state's density of states at the Fermi level from 0.85 to 1.10 per eV per atom. So large a change may come from a sharp peak, and is then unreliable."]}, "run_times": {"this_property": ["The learned potential PET-OMat, first guess at the structure, which DFT may not use (8 atoms): 7 s on 4 vCPUs (Intel Xeon).", "The learned potential PET-OMat, screening and relaxations of candidate slabs, 3 runs (at most 96 atoms): from 23 s (1 face) to 2.0 min (13 faces) on 16 vCPUs (AMD EPYC), summing to 3.0 min.", "r²SCAN relaxation in a fixed cell (8 atoms, 90 k-points, spin-polarised, cell with vacuum, 4 steps): 23 min on 4 vCPUs (AMD EPYC 7R43).", "r²SCAN relaxation in a fixed cell (24 atoms, 40 k-points, spin-polarised, cell with vacuum, 4 steps): 51 min on 32 vCPUs (Intel Xeon).", "r²SCAN relaxation in a fixed cell, 2 runs (24 atoms, 36 k-points, spin-polarised, cell with vacuum): 19 min (3 steps) and 30 min (8 steps) on 16 vCPUs (Intel Xeon).", "r²SCAN single point, 4 runs (8 atoms, spin-polarised): from 87 s (1,050 k-points) to 4.1 min (182 k-points, cell with vacuum) on 16 vCPUs (Intel Xeon), summing to 9.6 min.", "r²SCAN single point, 3 runs (24 atoms, spin-polarised, cell with vacuum): from 41 min (70 k-points) to 81 min (65 k-points) on 32 vCPUs (Intel Xeon), summing to 2.9 h.", "r²SCAN relaxation in a fixed cell, with its SCF unconverged (24 atoms, 40 k-points, spin-polarised, cell with vacuum): 8.8 min on 16 vCPUs (Intel Xeon).", "r²SCAN single point, with its SCF unconverged, 3 runs (24 atoms, spin-polarised, cell with vacuum): from 12 min (70 k-points) to 16 min (65 k-points) on 16 vCPUs (Intel Xeon), summing to 41 min.", "Together these used 152 vCPU-hours.", "These runs were for 4 cuts of its faces together."]}}